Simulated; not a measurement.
{"formula": "U2N2Te", "space_group": "I4/mmm", "property": "orbital make-up of the electronic states", "method": {"name": "r²SCAN, with Löwdin's projections of the states", "program": "our DFT code", "known_error": "In our tests on 61 crystals, our DFT code and VASP agreed within 0.05 eV on a centre and 1 point on a share nine times in ten, but another choice of orbitals often changes a share by 10 to 60% of itself, and typically moves a centre by 0.1 eV, or by 0.3 for an early metal's d and 0.7 for a metal's p."}, "notes": ["Our DFT code projects the states on free atoms' orbitals, made orthogonal by Löwdin's method, and our own script averages over energy, so counts and shares are approximate.", "A shell's centre is the mean energy of the middle 80% of its filled states, over all its element's atoms, and its marks are the means around their 10% and 90% points. Its count includes its share of the bonds, so a formally empty shell has one too.", "What a shell has below the lowest energy that is counted, as in the 2s bands of N, O and F, is left out, so its count can be short.", "Energies are from the Fermi level, and states are counted down to −12 eV, or −17 for Te 5s. A shell may have gaps between its marks, so its centre is a mean and needn't be a level. Weight in a distant band can pull a mark far out, and the centre too.", "In reality the 5f states of U are much changed by spin–orbit coupling and by correlation, which are left out, so their figures are only a rough guide.", "Densities of states are of both spins, and are converged to about 5%, except beside narrow peaks and in dips. Those at the Fermi level are averaged over about 0.1 eV, so beside a steep edge they take in its tail.", "The rest of the states lies in shells that aren't named, such as most elements' outer s, or in no orbital, as between the atoms. Most metals' empty p shells aren't projected on, so their neighbours' counts and shares take in part of that weight.", "The d shell of U is wide enough to take in part of the neighbours' states, so its weight in the filled states and at the Fermi level can be too high.", "These states are calculated without spin–orbit coupling, which would split Te 5p.", "The remaining notes are on the crystal's structure and ground state.", "A partly filled 5f shell has several states in r²SCAN, and a calculation can end in one that is up to 0.1 eV per atom above the lowest, with another gap and another ranking of the magnetic orders. In our tests, r²SCAN's volumes for metals with moments on uranium ran from 4% too small to 7% too large. In our tests against measurement, r²SCAN bound U₂N₃ too strongly, by 0.12 to 0.15 eV per atom, though it had UN's formation energy right.", "Spin–orbit coupling, which is left out, splits the 5f bands of uranium, and DFT can miss strong correlation in them, so the real states at the Fermi level may be quite different.", "r²SCAN can give a metal moments that are too large, or that the real one lacks, and can choose the wrong order."], "caution": "The crystal's structure or ground state is in some doubt; see the notes after the results.", "structure": {"cell": {"a": 3.917, "c": 12.753}, "sites": [["U", "4e", 0, 0, 0.3394], ["N", "4d", 0, 0.5, 0.25], ["Te", "2a", 0, 0, 0]], "relaxed_in": "r²SCAN", "starting_structure": "a measured one from the Crystallography Open Database"}, "values": {"filled_shells": {"U 6d": {"electrons_per_atom": 1.9, "centre_eV": -4.21, "lower_mark_eV": -7.0, "upper_mark_eV": -1.9}, "U 5f": {"electrons_per_atom": 2.8, "centre_eV": -1.2, "lower_mark_eV": -3.8, "upper_mark_eV": -0.2}, "N 2p": {"electrons_per_atom": 3.7, "centre_eV": -3.93, "lower_mark_eV": -5.1, "upper_mark_eV": -2.5}, "Te 5s": {"electrons_per_atom": 1.6, "centre_eV": -11.5, "lower_mark_eV": -11.8, "upper_mark_eV": -10.1}, "Te 5p": {"electrons_per_atom": 4.3, "centre_eV": -3.04, "lower_mark_eV": -4.9, "upper_mark_eV": -1.7}}, "states_at_the_fermi_level_per_eV_per_atom": 0.42, "mean_states_per_eV_per_atom_in_ranges_from_the_fermi_level": {"−1.5 to 0 eV": 0.57, "−0.3 to 0 eV": 0.87, "0 to 0.3 eV": 0.41, "0 to 1.5 eV": 1.38}, "shares_at_the_fermi_level_percent": {"U 5f": 89, "U 6d": 5, "Te 5p": 3, "N 2p": 1, "the rest": 1}, "states_at_the_fermi_level_per_eV_per_atom_of_its_element": {"U 6d": 0.054, "U 5f": 0.93, "N 2p": 0.013, "Te 5s": 0.002, "Te 5p": 0.065}}, "ground_state": {"method": "r²SCAN", "program": "our DFT code", "energy_above_hull_meV_per_atom": null, "magnetic_order": "ferromagnetic"}, "notes_on_the_results": {"notes": ["Within 1.5 eV of the Fermi level the density of states, per eV and atom and averaged over about 0.1 eV, is highest (3.42) at +1.45 eV. Within 1.5 eV of the Fermi level it is lowest (0.008) at −1.05 eV.", "The remaining notes are on the crystal's structure and ground state.", "The ground state's moments on uranium are the spins alone, without the orbital moments that spin–orbit coupling brings. The real moments on uranium, and their order, may be quite different, and in many such metals they vanish.", "An order of the f orbitals strains the crystal by up to 0.6% and shifts atoms by up to 0.01 Å, which is averaged out in the structure that is given.", "The f electrons can settle in several states here, and a plain start needn't reach the lowest. So after a first relaxation and search of the magnetic orders, our DFT code searched for it, on coarse settings and with no symmetry imposed. The r²SCAN structure and order were then found again, starting from that search's orbitals, which may have less symmetry than the structure that is given. A lower state may still exist, as in a larger cell. The crystal isn't compared with competing phases, since their orbitals weren't searched in that way. The ground state wasn't run with spin–orbit coupling, since such a run can't be started from chosen orbitals here."]}, "run_times": {"this_property": ["Our DFT code, r²SCAN single point with density of states (5 atoms, 600 k-points, 3,564-point k-mesh for the density of states, spin-polarised): 8.2 min on 4 vCPUs (Intel Xeon)."]}}